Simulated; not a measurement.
{"property": "binding energies and charge levels of a defect pair", "host": "wurtzite AlN", "formula": "AlN", "space_group": "P6_3mc", "defect": "B on a site of Al next to Be on a site of Al", "symbol": "B_Al–Be_Al", "method": "The defects' values and the gaps are calculated by DFT, and not measured. The main ones are the hybrid HSE06's, with PBE0's and r²SCAN's beside them where those were obtained. The program is the DFT code, a plane-wave PAW code, at 420 eV, with one mean-value k-point in each supercell. In every functional the cell is held at r²SCAN's lattice, and the host's sites and the distances between them are r²SCAN's. At each charge r²SCAN relaxed many starts in the small cell (sites, bonds made or broken, spins and random moves), and the best of those in the main cell. HSE06 then relaxed the best few at the charges that might be stable, with further starts where a carrier might settle on one atom. PBE0, whose gap is wider, relaxed HSE06's lowest states again. Charged cells have Kumagai and Oba's correction (Phys. Rev. B 89, 195205), by our own code, with the static permittivity. Band edges are the perfect crystal's in the same functional, a hybrid's from a coarse mesh plus r²SCAN's change to a fine one, and they aren't shifted to the measured gap. As a check of the size, r²SCAN's lowest structures were relaxed again in the large cell. There is no spin–orbit coupling, dispersion term or vibrational energy. Each run's spin is collinear and fixed. Open shells with no net spin were tried only on dangling bonds in a covalent crystal, or where some moments had turned over by themselves. Holes on separate anions were mostly tried only with parallel spins, so their net spin is undecided.", "known_error": "Against 60 measured levels of pairs, most of them in Si and none a deep one in an oxide, this method's HSE06 missed by 0.09 eV on average and by at most 0.42, so close levels or spins may be in the wrong order, and 14 of the 60 came out metastable or at or beyond a band's edge. Against 18 measured binding energies HSE06 missed by 0.21 eV on average and by at most 0.74, nearly always binding too strongly. Other functionals' values weren't checked against measurements. Levels in wide-gap oxides and nitrides are probably less sure, since they move with the share of exact exchange. The large cell moved about 95% of r²SCAN's levels and bindings by 0.09 eV or less, though it tends to move a layered host's further. Searching 61 defects again, with three times the random moves, found a lower state in HSE06 for 5 of them, by 0.2 to 0.5 eV, and at 7 of 183 stable charges.", "definitions": "The two parts are nearest neighbours of their kinds of site, and an interstitial lies beside its partner or on an atom beside it. A binding energy is the separate parts' energy less the pair's, so it's positive where they attract. At a fixed charge the parts share it in the cheapest way that their counted states allow, which may leave a hole (h⁺) or an electron (e⁻) to the crystal. At a given Fermi level each has its own stable charge, and electrons come and go at that level. A neutral defect is the lowest of its neutral state and its charged ones with their carriers given to the crystal, at the band's edge or self-trapped. Each charge has the lowest sites, shape and spin that were found for it, so a level may join states on unlike sites. Levels are thermodynamic. Stable charges, structures and unlabelled values are HSE06's. A level at or just beyond an edge is of a localised state, and may lie inside the real gap, above all where HSE06's is too narrow. Another functional's values are for the same charges, from its own valence band, and may lie outside its own gap. They're left out where no such state was obtained in it, or its lowest isn't counted. A state isn't counted if a carrier has over 30% of its weight spread on the far half of the atoms, so shallow, hydrogen-like levels are missing, and such a donor or acceptor shows as charged across the gap. Nor is one in which the host breaks down at an extreme charge, by joining its anions with more holes than the parts bring or by further atoms leaving their sites, though most that have a milder charge's shape do count, as do most pairs with v_O at +2. Such states weren't searched in full. A state's energy is its cell's less the perfect cell's, with its electrons exchanged at the valence band's top and no reservoir for its atoms. Its nearest atoms are in Å from its middle. An atom's moment is the spin in its share of the cell, which can be a neighbour's dangling bond's. A small v is a vacancy.", "notes_with_values_in_HSE06_unless_they_name_another_method": ["Some of these results are doubtful; see the notes after them."], "band_gap_eV": {"HSE06": 5.6, "PBE0": 6.32, "r2SCAN": 4.88}, "binding_energies": {"at_fixed_charge": [{"reaction": "B_Al(+1) + Be_Al(0) → B_Al–Be_Al(+1)", "binding_eV": {"HSE06": 0.22, "PBE0": 0.22, "r2SCAN": 0.25, "r2SCAN_in_the_large_cell": 0.23}}, {"reaction": "B_Al(0) + Be_Al(0) → B_Al–Be_Al(0)", "binding_eV": {"HSE06": 0.49, "PBE0": 0.5, "r2SCAN": 0.46, "r2SCAN_in_the_large_cell": 0.45}}, {"reaction": "B_Al(0) + Be_Al(-1) → B_Al–Be_Al(-1)", "binding_eV": {"HSE06": -0.01, "PBE0": 0.0, "r2SCAN": 0.0, "r2SCAN_in_the_large_cell": 0.02}}], "by_fermi_level_in_HSE06": [{"fermi_level": "the valence band's top", "reaction": "B_Al(+1) + Be_Al(0) → B_Al–Be_Al(+1)", "doubt": "Undecided, since in HSE06 it would move by +0.6 eV with the rearranged states that aren't counted.", "binding_eV": {"HSE06": 0.22}}, {"fermi_level": "mid-gap", "reaction": "B_Al(0) + Be_Al(-1) → B_Al–Be_Al(-1)", "binding_eV": {"HSE06": -0.01}}, {"fermi_level": "the conduction band's bottom", "reaction": "B_Al(0) + Be_Al(-1) → B_Al–Be_Al(-1)", "binding_eV": {"HSE06": -0.01}}], "between_neutral_defects_in_HSE06": {"binding_eV": {"HSE06": 0.49}, "with_their_carriers_in_the_crystal": []}, "further_apart_in_r2SCAN": {"charge": -1, "about": "Some pairings beyond nearest neighbours, on the nearest pair's kinds of site, each relaxed once at its spin, with no search. A negative energy means that it's bound more strongly.", "pairings": [{"sites_apart_Å": 4.37, "energy_above_the_nearest_pair_eV": {"r2SCAN": -0.02}}, {"sites_apart_Å": 4.37, "energy_above_the_nearest_pair_eV": {"r2SCAN": -0.01}}]}}, "stable_charges_in_HSE06": [1, 0, -1], "charge_transition_levels": [{"transition": "(+1/0)", "above_valence_band_eV": {"HSE06": 0.27, "PBE0": 0.65, "r2SCAN": -0.17, "r2SCAN_in_the_large_cell": -0.18}, "below_conduction_band_in_HSE06_eV": 5.33}, {"transition": "(0/-1)", "above_valence_band_eV": {"HSE06": 1.51, "PBE0": 1.89, "r2SCAN": 0.98, "r2SCAN_in_the_large_cell": 0.95}, "below_conduction_band_in_HSE06_eV": 4.09}], "parts_alone": {"B_Al": {"stable_charges_in_HSE06": [1, 0], "charge_transition_levels": [{"transition": "(+1/0)", "above_valence_band_eV": {"HSE06": 0.54, "PBE0": 0.92, "r2SCAN": 0.04, "r2SCAN_in_the_large_cell": 0.04}, "below_conduction_band_in_HSE06_eV": 5.06}]}, "Be_Al": {"stable_charges_in_HSE06": [0, -1], "charge_transition_levels": [{"transition": "(0/-1)", "above_valence_band_eV": {"HSE06": 1.01, "PBE0": 1.39, "r2SCAN": 0.52, "r2SCAN_in_the_large_cell": 0.52}, "below_conduction_band_in_HSE06_eV": 4.58}]}}, "states": [{"method": "HSE06", "charge": 3, "stable_for_fermi_levels_eV": null, "net_spin_μB": 0, "structure": "One B lies 0.54 Å from a 4-fold site of Al, with 3 N at 1.49 to 1.51 Å. One Be lies 0.42 Å from a 4-fold site of Al, with 3 N at 1.70 to 1.71 Å. Those two atoms are 3.60 Å apart.", "energy_eV": {"HSE06": 834.477}, "of_which_Kumagai_Oba_correction_eV": 1.239}, {"method": "HSE06", "charge": 2, "stable_for_fermi_levels_eV": null, "net_spin_μB": 1, "structure": "One B lies 0.50 Å from a 4-fold site of Al, with 3 N at 1.50 to 1.54 Å. One Be lies 0.34 Å from a 4-fold site of Al, with 4 N at 1.64 to 1.94 Å. Those two atoms are 2.60 Å apart. Of the host's other atoms, these have drawn together: N–Al from 3.08 to 2.21 Å. Of the host's other atoms, these have drawn apart: Al–N from 1.90 to 3.46 Å. Its largest moments, in μB, are 0.81 on N.", "energy_eV": {"HSE06": 833.168}, "of_which_Kumagai_Oba_correction_eV": 0.558}, {"method": "HSE06", "charge": 1, "stable_for_fermi_levels_eV": [0.0, 0.27], "net_spin_μB": 2, "structure": "One B lies 0.48 Å from a 4-fold site of Al, with 3 N at 1.50 to 1.51 Å. One Be lies 0.46 Å from a 4-fold site of Al, with 3 N at 1.69 to 1.71 Å. Those two atoms are 3.31 Å apart. Its largest moments, in μB, are 0.81 on N and 0.81 on N.", "energy_eV": {"HSE06": 832.018}, "of_which_Kumagai_Oba_correction_eV": 0.101, "nearest_atoms": ["B -0.21 -1.01 -1.30", "Be 0.21 1.01 1.30", "N 0.15 0.33 -1.88", "N -1.19 -1.96 -1.91", "N 0.17 -1.40 0.11", "N 0.21 0.62 2.94", "N 1.68 1.45 0.58", "N -1.27 1.47 0.58", "N 2.02 -2.25 -2.07"], "next_state_found": {"method": "HSE06", "higher_by_eV": {"HSE06": 0.04}, "net_spin_μB": 0, "structure": "One N lies between the sites, with 1 Be at 1.64 Å, 1 N at 1.74 Å and 2 Al at 2.01 Å. One B lies 0.52 Å from a 4-fold site of Al, with 3 N at 1.52 to 1.53 Å. One Be lies 0.30 Å from a 4-fold site of Al, with 4 N at 1.64 to 1.94 Å. A 4-fold site of N is empty, 1.01 Å from the N, 2.42 Å from the B and 2.08 Å from the Be."}}, {"method": "HSE06", "charge": 0, "stable_for_fermi_levels_eV": [0.27, 1.51], "net_spin_μB": 1, "structure": "One Be lies 0.46 Å from a 4-fold site of Al, with 3 N at 1.70 Å. One B lies on a 4-fold site of Al, with 4 N at 1.60 to 1.67 Å. Those two atoms are 3.56 Å apart. Its largest moments, in μB, are 0.79 on N.", "energy_eV": {"HSE06": 832.284}, "of_which_Kumagai_Oba_correction_eV": 0, "nearest_atoms": ["Be -1.78 0.09 0.06", "B 1.78 -0.09 -0.06", "N 0.62 -1.00 -0.68", "N 1.72 -0.11 1.58", "N 1.72 1.46 -0.62", "N 3.12 -0.91 -0.63", "N -1.45 1.60 -0.65", "N -1.43 -0.10 1.72", "N -2.92 -0.95 -0.64"], "next_state_found": {"method": "HSE06", "higher_by_eV": {"HSE06": 0.16}, "net_spin_μB": 1, "structure": "One Be lies on a 4-fold site of Al, with 3 N at 1.74 to 1.75 Å. One B lies 0.49 Å from a 4-fold site of Al, with 3 N at 1.46 to 1.55 Å. Those two atoms are 2.89 Å apart. Its largest moments, in μB, are 0.79 on N."}}, {"method": "HSE06", "charge": -1, "stable_for_fermi_levels_eV": [1.51, 5.6], "net_spin_μB": 0, "structure": "One Be lies on a 4-fold site of Al, with 4 N at 1.79 to 1.98 Å. One B lies on a 4-fold site of Al, with 4 N at 1.62 to 1.72 Å. Those two atoms are 3.05 Å apart.", "energy_eV": {"HSE06": 833.797}, "of_which_Kumagai_Oba_correction_eV": 0.303, "nearest_atoms": ["Be -1.52 0.03 0.02", "B 1.52 -0.03 -0.02", "N 0.19 -0.79 -0.53", "N 1.57 -0.02 1.65", "N 1.57 1.56 -0.56", "N 2.95 -0.82 -0.56", "N -1.55 1.71 -0.60", "N -1.55 -0.01 1.81", "N -3.03 -0.89 -0.60"]}, {"method": "HSE06", "charge": -2, "stable_for_fermi_levels_eV": null, "net_spin_μB": 1, "structure": "One B lies 0.74 Å from a 4-fold site of Al, with 3 N at 1.57 to 1.62 Å and 1 Al at 2.44 Å. One Be lies on a 4-fold site of Al, with 4 N at 1.81 to 1.86 Å. Those two atoms are 2.71 Å apart. Its largest moments, in μB, are 0.45 on B.", "energy_eV": {"HSE06": 840.132}, "of_which_Kumagai_Oba_correction_eV": 0.987}, {"method": "HSE06", "charge": -3, "stable_for_fermi_levels_eV": null, "net_spin_μB": 0, "structure": "One B lies 0.92 Å from a 4-fold site of Al, with 3 N at 1.63 to 1.71 Å and 2 Al at 2.17 to 2.20 Å. One Be lies on a 4-fold site of Al, with 4 N at 1.81 to 1.85 Å. Those two atoms are 2.67 Å apart.", "energy_eV": {"HSE06": 846.193}, "of_which_Kumagai_Oba_correction_eV": 2.094}], "search": {"charges_tried": [-3, -2, -1, 0, 1, 2, 3], "r2SCAN_relaxations_in_the_small_cell": 430, "r2SCAN_relaxations_in_the_main_cell": 56, "HSE06_relaxations": 28}, "host_crystal": {"lattice": "relaxed in r²SCAN", "primitive_cell_Å": ["3.1066 0.0000 0.0000", "-1.5533 2.6904 0.0000", "0.0000 0.0000 4.9785"], "atoms_Å": ["Al 0.0000 1.7936 0.0010", "Al 1.5533 0.8968 2.4902", "N 0.0000 1.7936 1.9008", "N 1.5533 0.8968 4.3900"], "static_permittivity_in_r2SCAN_xx_yy_zz": [7.7, 7.7, 9.1], "supercells": {"small": {"atoms": 72, "nearest_image_Å": 9.6}, "main": {"atoms": 160, "nearest_image_Å": 12.4, "matrix": [[-4, 0, 0], [1, -2, 2], [2, 5, 0]], "k_point": [0.188, 0.145, 0.25]}, "large": {"atoms": 320, "nearest_image_Å": 15.9}}}, "notes_on_the_results": {"notes_with_values_in_HSE06_unless_they_name_another_method": ["B_Al–Be_Al(+1) has another spin within 0.1 eV, so its spin is undecided.", "B_Al–Be_Al(+1) has a state in which atoms of the host have joined or left their sites to take the further holes, which isn't counted. It would lie under the less positive charges for a Fermi level below 0.42 eV. The state that is given lies 0.15 eV above it.", "B_Al–Be_Al(+2) has a state in which atoms of the host have joined or left their sites to take the further holes, which isn't counted. It would lie under the less positive charges for a Fermi level below 0.44 eV.", "B_Al–Be_Al(+3) has a state in which atoms of the host have joined or left their sites to take the further holes, which isn't counted. It would lie under the less positive charges for a Fermi level below 0.30 eV."]}, "run_times": ["search of many r²SCAN relaxations, four at a time, in the small cell, 10 runs (72 atoms): 348 to 882 s each on 16 vCPUs (AMD EPYC).", "r²SCAN relaxation, in the main cell, 60 runs: 26 to 171 s each on 8 vCPUs (AMD EPYC, Intel Xeon).", "HSE06 band edges, in the primitive cell (4 atoms): 8 s on 32 vCPUs (AMD EPYC).", "r²SCAN band edges, in the primitive cell, 2 runs (4 atoms): 6 to 10 s each on 32 vCPUs (AMD EPYC).", "HSE06 relaxation, in the main cell, 29 runs: 5 to 14 s each on one H100.", "r²SCAN relaxation, in the large cell: 29 s on 32 vCPUs (AMD EPYC).", "r²SCAN relaxation, in the large cell, 3 runs: 5 to 6 s each on one H100.", "PBE0 relaxation, in the main cell, 4 runs: 4 to 8 s each on one H100.", "PBE0 band edges, in the primitive cell (4 atoms): 9 s on 32 vCPUs (AMD EPYC)."]}